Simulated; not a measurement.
{"formula": "MgHg3Br8", "space_group": "R-3m", "property": "electric field gradients and quadrupole couplings", "method": {"name": "r²SCAN+rVV10", "program": "dft", "known_error": "These runs use's own PAW data, which differ from the ground state's."}, "notes": ["The gradients are for atoms at rest. Vzz is the tensor's principal value of largest size. A coupling is the size of eQVzz/h, for the isotope's tabulated quadrupole moment Q (Stone, IAEA, INDC(NDS)-0833, 2021). A site's number counts its element's sites in the structure's order.", "Spin–orbit coupling is left out, which can move the gradients at and beside Hg. In our tests it moved some heavy elements' by next to nothing, and Bi's in Bi₂Se₃ by over half.", "We haven't compared a gradient at Hg with measurement, so the known error doesn't cover it.", "The remaining notes are on the crystal's structure and ground state.", "The gap of a halide in r²SCAN+rVV10 is typically 25 to 35% too narrow, by our tests."], "structure": {"cell": {"a": 7.981, "c": 18.837}, "sites": [["Mg", "3a", 0, 0, 0], ["Hg", "9e", 0.5, 0, 0], ["Br", "6c", 0, 0, 0.249], ["Br", "18h", 0.1594, 0.8406, 0.0829]], "relaxed_in": "r²SCAN+rVV10", "starting_structure": "a calculated one from the Alexandria database"}, "values": {"sites": {"Mg": {"Vzz_1e21_V_per_m2": 0.051, "asymmetry": 0.0, "isotope": "25Mg", "quadrupole_coupling_size_MHz": 0.247, "highest_NQR_line_MHz": 0.074}, "Hg": {"Vzz_1e21_V_per_m2": 3.15, "asymmetry": 0.12, "Vzz_axis": "at 87° to its shortest bond (to Br)", "isotope": "201Hg", "quadrupole_coupling_size_MHz": 29.5, "highest_NQR_line_MHz": 14.8}, "Br1": {"Vzz_1e21_V_per_m2": -3.82, "asymmetry": 0.0, "isotope": "79Br", "quadrupole_coupling_size_MHz": 28.5, "highest_NQR_line_MHz": 14.3}, "Br2": {"Vzz_1e21_V_per_m2": -8.66, "asymmetry": 0.13, "isotope": "79Br", "quadrupole_coupling_size_MHz": 64.7, "highest_NQR_line_MHz": 32.4}}}, "ground_state": {"method": "r²SCAN+rVV10", "program": "dft", "energy_above_hull_meV_per_atom": 24, "magnetic_order": "none"}, "notes_on_the_results": {"notes": ["Among the atoms of Hg, Vzz lies along 3 different directions.", "The remaining notes are on the crystal's structure and ground state.", "The crystal's relaxation began in space group C2/m with 12 atoms in the primitive cell, and ended within 0.03 Å of the higher symmetry of space group R-3m."]}, "run_times": {"this_property": ["r²SCAN+rVV10 single point with electric field gradients (12 atoms, 5×5×5 k-mesh): 36 s on 4 vCPUs (Intel Xeon)."]}}